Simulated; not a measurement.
{"formula": "MoRu4Ga3", "space_group": "I4/mmm", "property": "Bader charges", "method": {"name": "r²SCAN, with Bader's analysis of the density", "program": "our DFT code", "known_error": "In our tests on over 100 crystals, our DFT code's and VASP's mean charges of an element differed by 0.01 e in the median, and by about 0.3 e at most, in perchlorates, where our DFT code's match a calculation with all the electrons."}, "notes": ["A Bader charge is not an oxidation state: in a salt it's usually smaller, and in an alloy it also counts how the atoms share the space.", "Our own script averages the atoms' charges, and gives any maximum of the density on a bond between two like atoms of a non-metal or metalloid to those atoms.", "Electrons between the atoms, as in an electride, count as an atom's unless the density has a maximum there."], "values": {"mean_charges_e": {"Mo": 0.94, "Ru": -0.61, "Ga": 0.5}, "mean_basin_volumes_Å3": {"Mo": 12.7, "Ru": 16.1, "Ga": 11.0}}, "structure": {"cell": {"a": 4.278, "c": 12.048}, "sites": [["Mo", "2a", 0, 0, 0], ["Ru", "8g", 0, 0.5, 0.1263], ["Ga", "2b", 0, 0, 0.5], ["Ga", "4e", 0, 0, 0.2507]], "relaxed_in": "r²SCAN", "starting_structure": "a calculated one from the Alexandria database"}, "ground_state": {"method": "r²SCAN", "program": "our DFT code", "energy_above_hull_meV_per_atom": 0, "magnetic_order": "none"}, "run_times": {"this_property": ["Our DFT code, r²SCAN single point with Bader charges (8 atoms, 800 k-points): 25 s on 4 vCPUs (AMD EPYC)."]}}